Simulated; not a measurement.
{"formula": "LaPt2Au4", "space_group": "I4/mmm", "property": "plasma frequency and Fermi velocity", "method": {"name": "r²SCAN", "program": "The DFT code and BoltzTraP2 26.3.1", "known_error": "In our tests on 28 metals, its plasma frequencies missed the measured ones by 13% in the median and were mostly too high, most of all in the magnets Fe and FeSn, at 1.7 and 2.6 times the measured."}, "notes": ["BoltzTraP2 interpolated the bands from 405 irreducible k-points. The sums over the Fermi surface are at 300 K, without spin–orbit coupling. The plasma frequency is Drude's, unscreened. All electrons are taken to have one mean free path λ, which isn't calculated. Correlations that make electrons heavier are left out."], "structure": {"cell": {"a": 6.995, "c": 5.48}, "sites": [["La", "2a", 0, 0, 0], ["Pt", "4d", 0, 0.5, 0.25], ["Au", "8h", 0.3024, 0.3024, 0]], "relaxed_in": "r²SCAN", "starting_structure": "a calculated one from the Alexandria database"}, "values": {"plasma_frequency_eV": 4.53, "rms_fermi_velocity_1e5_m_per_s": 6.48, "resistivity_times_mean_free_path_1e-16_ohm_m2": 16.5, "lowest_plasma_frequency_eV": 2.82, "highest_plasma_frequency_eV": 5.18, "resistivity_times_mean_free_path_along_best_axis_1e-16_ohm_m2": 13.0, "resistivity_times_mean_free_path_along_worst_axis_1e-16_ohm_m2": 35.4}, "ground_state": {"method": "r²SCAN", "program": "dft", "energy_above_hull_meV_per_atom": 96, "magnetic_order": "none"}, "notes_on_the_results": {"notes": ["The plasma frequency is 5.18 eV in the ab plane and 2.82 along c, with a root mean square of 4.53. On their own k-mesh, these sums have 0.36 states per eV and atom at the Fermi level.", "The resistivity times λ is 13.0 × 10⁻¹⁶ Ω m² in the ab plane and 35.4 along c, with a harmonic mean of 16.5."]}, "run_times": {"this_property": ["r²SCAN single point with band energies, 2 runs (7 atoms, 7×7×7 k-mesh): 20 s (bands at 75 k-points) and 27 s (bands at 150 k-points) on 4 vCPUs (Intel Xeon).", "r²SCAN single point with band energies, 3 runs (7 atoms, 7×7×7 k-mesh): from 9 s (bands at 320 k-points) to 13 s (bands at 405 k-points) on 16 vCPUs, summing to 33 s.", "BoltzTraP2, band interpolation and Boltzmann transport, 3 runs (7 atoms, 6 bands): from 6 s (150 irreducible k-points) to 7 s (405 irreducible k-points) on 4 vCPUs (AMD EPYC), summing to 20 s.", "Together these used 13 vCPU-minutes."]}}